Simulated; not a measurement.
{"formula": "Ni2SbO3", "space_group": "P-1", "property": "refractive index and optical absorption", "method": {"name": "r²SCAN+U by independent particles, moved to HSE06's gap, without excitons, local fields, phonons or spin–orbit coupling", "program": "dft", "known_error": "We have no test on magnets, and in our tests on 54 other crystals with direct gaps over 1.2 eV, it missed the refractive index measured below the gap by 3% on average."}, "notes": ["In a magnet one shift for all transitions is crude, and those within an ion's own shell, which colour many such crystals, are missing. If p, d or f levels of Sb form a band edge, spin–orbit coupling mixes them, which can brighten a weak or forbidden transition, though not one that parity forbids, and can shrink the spread between polarisations.", "The onsets share the error of HSE06's gap. In our tests on 44 magnetic insulators of 3d metals, HSE06 missed the measured gap, mostly an edge of absorption, by 0.7 eV on average, and was usually too wide.", "The remaining notes are on the crystal's structure and ground state.", "In our tests on oxides of divalent Mn or Ni, the gap in r²SCAN with a U was mostly too narrow, by up to 1.8 eV.", "r²SCAN+U can choose the wrong magnetic order, or give one to a crystal that really has none."], "caution": "Some of these results are doubtful; see the notes after them.", "structure": {"cell": {"a": 5.161, "b": 5.95, "c": 6.123, "alpha": 105.6, "beta": 100.51, "gamma": 107.65}, "sites": [["Ni", "2i", 0.2276, 0.0283, 0.3949], ["Ni", "2i", 0.2389, 0.5369, 0.4222], ["Sb", "2i", 0.3166, 0.1168, 0.9211], ["O", "2i", 0.0368, 0.7704, 0.5405], ["O", "2i", 0.4311, 0.312, 0.2844], ["O", "2i", 0.4388, 0.7982, 0.2891]], "relaxed_in": "r²SCAN+U (U = 2.4 eV on Ni)", "starting_structure": "a calculated one from the Alexandria database"}, "values": {"refractive_index_at_long_wavelengths": 2.59, "electronic_permittivity": 6.72, "refractive_index_at_589_nm": 3.07, "refractive_index_at_589_nm_by_polarisation": {"at 29° from b": 2.75, "at 22° from c": 2.99, "at 30° from a": 3.43}, "birefringence_at_long_wavelengths": 0.44, "birefringence_at_589_nm": 0.676, "abbe_number": null, "onset_of_direct_absorption_at_1_per_μm_eV": 1.65, "onset_above_band_gap_eV": 0.02, "onset_of_direct_absorption_at_10_per_μm_eV": 2.33, "direct_absorption_at_589_nm_per_μm": 5.8, "efficiency_of_an_ideal_solar_cell_0.5_μm_thick_by_direct_absorption_percent": 29.0}, "ground_state": {"method": "r²SCAN+U", "program": "dft", "energy_above_hull_meV_per_atom": 316, "magnetic_order": "antiferromagnetic"}, "notes_on_the_results": {"notes": ["Every transition is moved up by 0.55 eV, which makes the least direct gap 1.64 eV, as in HSE06. That is also its band gap.", "The transition across r²SCAN+U's least direct gap is weak: its Kane energy 2|p|²/m is 0.47 eV, as a mean over polarisations. No transition at that point up to 3.0 eV higher has a mean Kane energy of 1 eV.", "Some polarisation reaches 1 per μm at 1.64 eV, and at 2.04 eV all of them do, a spread of 0.40 eV. The first polarisation lies at 31° from a and the last at 57° from c, 88° apart.", "Up to 9 eV, the mean ε₂, smoothed by 0.1 eV, has peaks of 5.0 at 2.6 eV, 6.0 at 3.6 eV and 6.3 at 4.9 eV.", "Light of 589 nm lies above the direct gap, so the index there is the real part of a complex one, which we haven't tested and which can change fast with the wavelength. The mean index rises by 0.0931 from 656 to 486 nm, for an Abbe number of 22.2, which doesn't count, since the crystal absorbs at or near those wavelengths.", "Sunlight (AM1.5G) offers 24.4 mA/cm² above the band gap of 1.64 eV, of which a film 500 nm thick on a mirror, with no reflection at its front, absorbs 23.5. With only the radiative loss of a perfect absorber with that gap, a film's efficiency would be 29.0%.", "The remaining notes are on the crystal's structure and ground state.", "The lowest calculated mixture of competing phases rests on the fitted energy of Ni, with which that metal's compounds are usually off by 0.1 eV for each of its atoms, and seldom by over 0.3. Alloys and other metal-rich compounds of Ni are left out in r²SCAN+U, and one of them might lower the mixture."]}, "run_times": {"this_property": ["HSE06 single point with band energies (24 atoms, 24 k-points, bands at 5 k-points, spin-polarised): 78 s on 16 vCPUs (AMD EPYC).", "r²SCAN+U single point with independent-particle optics (24 atoms, 120 k-points, 250 bands, k·p interpolation between the k-points, spin-polarised): 3.8 min on 16 vCPUs (AMD EPYC).", "r²SCAN+U single point with independent-particle optics (24 atoms, 120 k-points, 1 k-point for the optics, 71 empty bands, spin-polarised): 2.9 min on 16 vCPUs (AMD EPYC).", "Together these used 2.1 vCPU-hours."]}}